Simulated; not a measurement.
{"formula": "Rb4NaNp3S8", "space_group": "R-3m", "property": "magnetic ground state among collinear orders", "method": {"name": "r²SCAN+rVV10", "program": "dft", "known_error": "On compounds of Ce, Yb and the actinides in our tests, it told rightly whether a magnet has a net moment or is an antiferromagnet in 29 of 41, and gave moments to 30 of 43 that have no magnetic order."}, "notes": ["The moments are spins alone, and a site's is that within a sphere whose radius is about 0.4 of its atom's shortest bond.", "A label such as S1 counts that element's sites, in the structure's order.", "The values with spin–orbit coupling rest on a further run, with no atom moved and the spins started along c. All the others leave it out. A small change in an actinide's spin doesn't show that the coupling matters little.", "The polarisation is averaged over about 0.1 eV.", "A partly filled 5f shell has several states in r²SCAN, and a calculation can end in one that is up to 0.1 eV per atom above the lowest, with another gap and another ranking of the magnetic orders.", "The moments on neptunium are the spins alone, without the orbital moment, which opposes the spin and is usually as large or larger. The real moments on neptunium, and their order, may be quite different, or they may vanish.", "r²SCAN+rVV10 can give a metal moments that are too large, or that the real one lacks, and can choose the wrong order."], "caution": "Some of these results are doubtful; see the notes after them.", "structure": {"cell": {"a": 8.241, "c": 22.694}, "sites": [["Rb", "3a", 0, 0, 0], ["Rb", "9e", 0.5, 0, 0], ["Na", "3b", 0, 0, 0.5], ["Np", "9d", 0.5, 0, 0.5], ["S", "6c", 0, 0, 0.2322], ["S", "18h", 0.1577, 0.8423, 0.1026]], "relaxed_in": "r²SCAN+rVV10", "starting_structure": "a calculated one from the Alexandria database"}, "values": {"magnetic_order": "ferromagnetic", "kind_of_order_is_decided_in_this_method": false, "net_moment_μB_per_formula_unit": 10.0, "magnetisation_T": 0.26, "site_moments_μB": {"Np": [3.29, 3.03], "S1": -0.05, "S2": -0.06}, "spin_polarisation_at_fermi_level_percent": 100, "whole_band_gap_of_the_insulating_spin_eV": 2.68, "with_spin_orbit": {"sizes_of_spin_moments_μB": {"Np": {"from": 2.88, "to": 3.12}}, "net_spin_moment_μB_per_formula_unit": 9.6}, "without_it_on_the_same_k_points": {"sizes_of_spin_moments_μB": {"Np": {"from": 3.03, "to": 3.29}}, "net_spin_moment_μB_per_formula_unit": 10.0}, "list_of_orders": [{"order": "parallel spins", "energy_meV_per_magnetic_atom": 0}, {"order": "spins opposed in none of the Np–Np pairs at 4.12 Å and all at 7.93 Å", "energy_meV_per_magnetic_atom": 0.1}, {"order": "spins opposed in 1/3 of the Np–Np pairs at 4.12 Å and 5/6 at 7.93 Å", "energy_meV_per_magnetic_atom": 13.6}, {"order": "spins opposed in 1/3 of the Np–Np pairs at 4.12 Å and 2/3 at 7.93 Å", "energy_meV_per_magnetic_atom": 13.8}]}, "ground_state": {"method": "r²SCAN+rVV10", "program": "dft", "energy_above_hull_meV_per_atom": 14}, "notes_on_the_results": {"notes": ["By their coarse meshes of k-points, the list's energies can be several meV off.", "The magnetic order is undecided, since no other order was obtained on this structure. The values are for the one that reached it.", "This is the lowest state found from six collinear starts. The list's distances and energies, per Np, are from rougher runs with fewer k-points, on the structure to which parallel spins first relaxed. The list leaves out further states, from +30 up.", "Parallel spins gain 6.4 meV per Np by a distortion that changes the crystal's symmetry, to which an opposed start led. Much of that gain may come from another filling of the f orbitals, and not from the atoms' moves. No other order was obtained there, so none is compared with it.", "A distortion to a lower symmetry shifts atoms by up to 0.04 Å, which is averaged out in the structure that is given. Before that averaging, 2/3 of Np has 6 S (2 at 2.74, 2 at 2.76 and 2 at 2.81 Å) and 1/3 has 6 S (4 at 2.71 and 2 at 2.80 Å).", "The ground state's Fermi level lies about 0.2 eV above a gap of about 0.3 eV, with 1 electron between them for every 16 atoms. It is a half-metal, with its gap in the minority spin. r²SCAN puts the filled 5f levels of neptunium too high and the empty ones too low, which can close a gap, and then makes its magnetic order and spin polarisation unreliable.", "Spin–orbit coupling takes the ground state's density of states at the Fermi level from 0.25 to 0.33 per eV per atom."]}}